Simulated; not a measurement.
{"formula": "Li2PdO3", "space_group": "C2/m", "property": "effective masses", "method": {"name": "r²SCAN without spin–orbit coupling or phonons, as the bare bands' conductivity masses, averaged over each edge's carriers at 300 K", "program": "The DFT code and BoltzTraP2 26.3.1", "known_error": "We have no test on the edges of a gap that may lie between d levels, whose masses depend strongly on the functional."}, "notes": ["A carrier's mass is the harmonic mean over directions.", "The distance to the next band is the least at one k-point, among the states within 0.1 eV of the edge.", "Coordinates of k are in the reciprocal axes of the conventional cell.", "The remaining notes are on the crystal's structure and ground state.", "In our tests on compounds of Rh, Ir, Pd, Pt or Au with oxygen or a halogen, the gap in r²SCAN was typically 30 to 50% narrower than HSE06's, which may itself be too wide."], "caution": "Some of these results are doubtful; see the notes after them.", "structure": {"cell": {"a": 5.111, "b": 8.839, "c": 5.073, "beta": 109.66}, "sites": [["Li", "2a", 0, 0, 0], ["Li", "2d", 0, 0.5, 0.5], ["Li", "4g", 0, 0.3365, 0], ["Pd", "4h", 0, 0.1667, 0.5], ["O", "4i", 0.2314, 0, 0.7366], ["O", "8j", 0.2484, 0.1738, 0.2661]], "relaxed_in": "r²SCAN", "starting_structure": "a calculated one from the Materials Project"}, "values": {"electron_mass_mₑ": 1.5, "electron_masses_by_direction_mₑ": {"at 10° from [101]": 0.93, "along b": 1.4, "at 10° from [10−1]": 3.3}, "electron_density_of_states_mass_mₑ": 2.3, "effective_density_of_conduction_states_at_300_K_per_cm3": 8.7e+19, "conduction_bottom_at": "near k = (0.15, 1, 0.38)", "distance_to_the_next_conduction_band_eV": 0.19, "hole_mass_mₑ": 2.9, "hole_masses_by_direction_mₑ": {"along a": 2.1, "along b": 2.4, "normal to the ab plane": 6.5}, "hole_density_of_states_mass_mₑ": 4.1, "effective_density_of_valence_states_at_300_K_per_cm3": 2.1e+20, "valence_top_at": "zone-boundary point k = (0, 1, 0)", "distance_to_the_next_valence_band_eV": 0.09}, "ground_state": {"method": "r²SCAN", "program": "dft", "energy_above_hull_meV_per_atom": 0, "magnetic_order": "none"}, "notes_on_the_results": {"notes": ["The gap of these bands, 1.85 eV, is well under HSE06's with spin–orbit coupling, 3.20, so their edges may be other states than the real ones, or have other shapes."]}, "run_times": {"this_property": ["r²SCAN single point with band energies, 5 runs (12 atoms, 100 k-points): from 5 s (bands at 150 k-points) to 21 s (bands at 320 k-points) on 16 vCPUs, summing to 46 s.", "r²SCAN single point with band energies (12 atoms, 100 k-points, bands at 1 k-point): 5 s on 4 vCPUs (AMD EPYC).", "BoltzTraP2, band interpolation and Boltzmann transport (12 atoms, 6 bands, 625 irreducible k-points): 19 s on 4 vCPUs (Intel Xeon).", "Together these used 14 vCPU-minutes."]}}